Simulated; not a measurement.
{"formula": "OsSe2", "space_group": "Pa-3", "property": "relaxed structure and ground state", "method": {"name": "OFR2", "program": "VASP 6.6.1", "in_general": "The crystal is relaxed with density functional theory in VASP, a plane-wave PAW code, using OFR2, a meta-GGA functional that takes the density's Laplacian in place of the orbitals' kinetic energy, with spin. DFT starts from a learned potential's guess (PET-MAD or PET-OMat) where that lies near the starting structure, and from the starting structure too where the guess goes far. A few collinear magnetic orders are tried wherever a moment survives, and the relaxation keeps the starting symmetry unless such an order lowers it. All this is at 0 K, for perfectly ordered crystals, without zero-point energy, spin–orbit coupling, a Hubbard U or long-range dispersion forces. VASP gives the energies, forces and stresses, and our own optimiser moves the atoms and the cell, with the stress corrected for the finite cutoff. In our tests 14 of 17 magnets with up to four atoms gave a result, for 4 to 38 core-hours each, and most larger ones hadn't after three hours on 16 CPUs. Its stress missed its energy's slope by enough to move the volumes of elemental H, Mn and Fe by 4 to 5%, and its forces on Zr were noisy by up to 0.08 eV/Å. Two elements that it doesn't take here converged in it to energies that seem too low by over 0.1 eV per atom, and a compound could do the same.", "caveats": ["In our tests this functional took one or more elements, which it isn't run on, to energies that seem too low by over 0.1 eV per atom. A compound could do the same."]}, "structure": {"cell": {"a": 5.952}, "sites": [["Os", "4a", 0, 0, 0], ["Se", "8c", 0.3776, 0.3776, 0.3776]], "relaxed_in": "OFR2", "starting_structure": "a measured one from the Crystallography Open Database", "before_relaxation": {"space_group": "Pa-3", "cell": {"a": 5.946}, "sites": [["Os", "4a", 0, 0, 0], ["Se", "8c", 0.382, 0.382, 0.382]]}}, "values": {"volume_Å3_per_atom": 17.58, "density_g_per_cm3": 10.97, "formation_energy_eV_per_atom": -0.261, "band_gap_eV": 0.0, "magnetic_order": "none"}, "measured": ["Measured at an unlisted temperature: a = 5.946 Å (Stassen and Heyding, Canadian Journal of Chemistry, 1968; COD 9012407). The relaxed volume is 0.3% larger. In the measured cell, the relaxed fractional coordinates put every atom within 0.05 Å of its measured place. One Se atom's nearest Se in the measured crystal lies at 2.43 Å, and in the relaxed one those two lie 2.52 Å apart. Either the calculation or the measurement may be at fault, since published coordinates are often much less sure than the cell."], "notes_on_the_results": {"notes": ["Relaxed OsSe₂: space group Pa-3, 12 atoms in the primitive cell, 17.58 Å³ per atom, 10.97 g/cm³", "Neighbours: Os has 6 Se at 2.47 Å [OsSe₆ octahedron, angles 85 to 95°]. Se has 3 Os at 2.47 Å and 1 Se at 2.52 Å.", "Formation energy: −0.261 eV per atom, from hcp Os (space group P6_3/mmc) and trigonal Se (space group P3_121).", "Magnetism: no moments. No lower state came from starting with parallel spins.", "Band gap (OFR2): none, as the valence and conduction bands overlap, by at least 0.20 eV. The density of states at the Fermi level, averaged over about 0.1 eV, is 0.04 per eV per atom."]}, "run_times": {"this_calculation": ["VASP, OFR2 single point, 4 runs (12 atoms): from 1.9 min (108 k-points, light settings) to 2.8 min (108 k-points, spin-polarised, light settings) on 4 vCPUs (AMD EPYC), summing to 9.4 min.", "The learned potential PET-OMat, finite-difference Hessian to precondition DFT's relaxation (12 atoms): 12 s on 4 vCPUs (AMD EPYC).", "VASP, OFR2 relaxation (12 atoms, 5×5×5 k-mesh, 3 steps): 1.7 min on 16 vCPUs (AMD EPYC).", "VASP, OFR2 single point with band energies (12 atoms, 250 k-points, bands at 130 k-points): 3.5 min on 16 vCPUs (AMD EPYC).", "Together these used 2.0 vCPU-hours."]}}